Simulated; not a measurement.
{"formula": "V6CoGe", "space_group": "Pm-3", "property": "electric field gradients and quadrupole couplings", "method": {"name": "r²SCAN", "program": "dft", "known_error": "In our tests on 74 crystals, none a known magnet or with a U, 83 quadrupole couplings lay typically 10% from the measured ones, but small ones can be far off, and in four salts with nearly degenerate d orbitals Fe's Mössbauer splittings were mostly 1.6 to 3 times too large."}, "notes": ["The gradients are for atoms at rest. Vzz is the tensor's principal value of largest size. A coupling is the size of eQVzz/h, for the isotope's tabulated quadrupole moment Q (Stone, IAEA, INDC(NDS)-0833, 2021).", "The remaining notes are on the crystal's structure and ground state.", "r²SCAN puts the magnetic metals Cr, Fe and Co too low in energy beside many of their compounds, so one that has been made can seem unstable, most of all where that element is among its competing phases.", "r²SCAN can give a metal moments that are too large, or that the real one lacks, and can choose the wrong order."], "caution": "Some of these results are doubtful; see the notes after them.", "structure": {"cell": {"a": 4.683}, "sites": [["V", "6f", 0.2432, 0, 0.5], ["Co", "1a", 0, 0, 0], ["Ge", "1b", 0.5, 0.5, 0.5]], "relaxed_in": "r²SCAN", "starting_structure": "a calculated one, made by putting other elements into a structure from the Materials Project or the Crystallography Open Database and relaxing it with the learned potential PET-OMat"}, "values": {"sites": {"V": {"Vzz_1e21_V_per_m2": -3.3, "asymmetry": 0.82, "Vzz_axis": "along ⟨100⟩", "isotope": "51V", "quadrupole_coupling_size_MHz": 4.15, "highest_NQR_line_MHz": 0.825}, "Co": {"Vzz_1e21_V_per_m2": 1.14, "asymmetry": 0.42, "isotope": "59Co", "quadrupole_coupling_size_MHz": 11.6, "highest_NQR_line_MHz": 2.43}, "Ge": {"Vzz_1e21_V_per_m2": 0.35, "asymmetry": 0.3, "isotope": "73Ge", "quadrupole_coupling_size_MHz": 1.66, "highest_NQR_line_MHz": 0.274}}}, "ground_state": {"method": "r²SCAN", "program": "dft", "energy_above_hull_meV_per_atom": 39, "magnetic_order": "antiferromagnetic"}, "notes_on_the_results": {"notes": ["By Löwdin's projections, V's d orbitals hold 4.06 electrons, and dxy + dx²−y² − (dxz + dyz)/2 − dz² is +0.11, with z along the axis of Vzz. These counts move charge from anions to cations, so they compare only between sites with like neighbours, and to about 0.03 electron. A positive imbalance makes Vzz more positive, but uneven p orbitals, which aren't counted, often outweigh it.", "At Co and Ge, a coarser mesh of k-points may change the gradient by up to a quarter, or by 0.04 × 10²¹ V/m² where it is small.", "The gradients are those of the magnetic state, whose order, uneven filling of the orbitals or slight distortion can give a site a gradient or an asymmetry that the structure's symmetry forbids. Where it makes a site's atoms differ, the largest is given. Vzz runs from −3.30 to −2.80 at V. An NQR line leaves out the hyperfine field of that order, which would split it.", "Where the asymmetry is near 1, Vzz's sign and axis say little.", "The remaining notes are on the crystal's structure and ground state.", "In its magnetic order, a distortion strains the crystal by up to 0.3%, which is averaged out in the structure that is given."]}, "run_times": {"this_property": ["r²SCAN single point with electric field gradients, 2 runs (16 atoms, spin-polarised): 57 s (448 k-points) and 85 s (900 k-points) on 16 vCPUs (AMD EPYC).", "r²SCAN single point (16 atoms, 432 k-points, spin-polarised): 65 s on 16 vCPUs (AMD EPYC).", "Together these used 55 vCPU-minutes."]}}